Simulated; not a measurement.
{"formula": "Ag2F", "space_group": "P-3m1", "property": "dilute substitutional solute", "of": {"solute": "Cu"}, "method": {"name": "r²SCAN supercell, relaxed in a fixed cell and corrected for its strain", "program": "dft", "known_error": "In pure non-magnetic metals, plain r²SCAN missed 22 measured heats of solution by 0.13 eV on average and up to 0.5, 32 changes of volume by 0.6 Å³ and up to 3.8, with transition metals' the worst, and 18 bindings with a vacancy by 0.07 eV and up to 0.2, and all three heats at saturation were 0.3 to 0.7 eV too high; no compound was checked."}, "notes": ["One atom of Cu took the place of one of Ag or F in a supercell of 48 atoms that repeats every 9.8 Å, and the atoms were relaxed in the fixed cell. Each of two unlike sites was calculated."], "structure": {"cell": {"a": 2.995, "c": 5.723}, "sites": [["Ag", "2d", "1/3", "2/3", 0.3068], ["F", "1a", 0, 0, 0]], "relaxed_in": "r²SCAN", "starting_structure": "a measured one from the Crystallography Open Database"}, "values": {"replaces": "Ag", "heat_of_solution_from_its_element_eV": 0.18, "chemical_potential_of_the_replaced_atom_for_that_heat_from_its_element_eV": -0.2, "heat_of_solution_at_saturation_eV": 0.79, "change_of_volume_Å3_per_solute_atom": -4.9}, "ground_state": {"method": "r²SCAN", "program": "dft", "energy_above_hull_meV_per_atom": 0, "magnetic_order": "none"}, "notes_on_the_results": {"notes": ["Its heat of solution on Ag is 0.18 eV, counted from fcc Cu (space group Fm-3m). That is for the growth of the host that favours the solute most, with a chemical potential, counted from the element at 0 K, of −0.20 eV for Ag, in equilibrium with solid Ag₅F₄ from our own calculations. The heat would be 1.73 eV on F, in the growth that favours each. So those differences needn't be site preferences. The Cu prefers the site of Ag to that of F by 1.94 eV where the host is grown poorest in Ag, and the site of Ag to that of F by 1.35 eV where it is poorest in F. At saturation the heat on Ag is 0.79 eV, with chemical potentials, counted from the elements at 0 K, of −0.41 eV for Cu and 0.00 eV for Ag, in equilibrium with elemental Ag and solid CuF₂ from the Materials Project. The higher the heat at saturation, the less dissolves.", "With the Cu on Ag, relaxing moves the nearest atoms: 3 F by 0.20 Å inwards; 3 Ag by 0.11 Å inwards. The Cu ends 0.11 Å off the site, and as nearest neighbours has 3 F at 2.18 Å and 3 Ag at 2.79 Å. By the cell's stress and the host's bulk modulus, each atom of Cu would shrink the crystal by 4.9 Å³, or 33% of a mean atom's volume. The Cu has next to no moment.", "On F the Cu would change the volume by +7.4 Å³, and has 6 Ag at 2.53 Å and 4 F at 3.01 Å.", "No site between the atoms was calculated. Each cell was relaxed again after the Cu had been pushed 0.3 Å off its place, so that no symmetry could hold it. That gained no more than 0.02 eV. A lower form may still have been missed. Zero-point motion and the entropy of vibrations are left out."]}, "run_times": {"this_property": ["Choice of a supercell: 3 s on 16 vCPUs (AMD EPYC).", "r²SCAN single point, 3 runs (3 atoms, 3,456 k-points): 20 to 23 s each on 4 vCPUs (AMD EPYC), summing to 65 s.", "r²SCAN single point, 4 runs (48 atoms): from 33 s (3×3×3 k-mesh, spin-polarised) to 2.4 min (6×6×6 k-mesh) on 16 vCPUs (AMD EPYC), summing to 5.3 min.", "r²SCAN relaxation in a fixed cell, 6 runs (48 atoms, 3×3×3 k-mesh): from 20 s (4 steps) to 70 s (5 steps) on 16 vCPUs (AMD EPYC), summing to 5.0 min.", "Together these used 2.8 vCPU-hours.", "Its runs, timed or not, include those on the perfect crystal, but not any shared ones behind its elements' energies and its competing phases."]}}